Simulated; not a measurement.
{"series": "Ions by the loss of H from WCpₙH, in the gas", "what_changes": "the number of Cp ligands, n", "about": "These values are gathered from the members' own records, and the series may have further members that aren't given here. A pair of members is compared in the methods that have both. The methods disagree on it if two put it in opposite orders, each by more than any stated margin, and it's otherwise too close to tell if one is within that margin. Signs are counted likewise. A percentage is null where the mean size is within the margin. Agreement between methods doesn't show that they're right.", "quantities": [{"quantity": "the threshold at 0 K of dissociative attachment, with the electron on what is lost, in eV", "methods_and_checks": ["A threshold is the least energy that an electron has to bring for the parts at rest, with no barrier or resonance calculated, and a negative one means that the step gives out energy. Single points in PySCF, in a triple-zeta basis with diffuse functions (quadruple zeta for CCSD(T)), on ωB97X-D3(BJ) structures, with a shared spin–orbit shift and, unless the value is vertical, zero-point energy. A member may never have been made. Each ion has the lowest form that any start reached. Other isomers weren't searched for, and may lie lower. Thresholds of attachment aren't checked against measurements."], "members": [{"member": "e⁻ + WH → W + H⁻", "note": "The quintet of W lies too close to its septet to be sure of its spin.", "ωB97M-V": 2.11, "PBE0-D3(BJ)": 2.17, "r²SCAN-D4": 2.12, "B2GP-PLYP-D3(BJ)": 2.34, "CCSD(T)": 2.08}, {"member": "e⁻ + WCpH → WCp + H⁻", "note": "The sextet of WCp lies too close to its quartet to be sure of its spin. WCp keeps 1 imaginary mode, of up to 73i cm⁻¹, which pushing the atoms that way didn't remove.", "ωB97M-V": 2.86, "PBE0-D3(BJ)": 2.85, "r²SCAN-D4": 2.81, "B2GP-PLYP-D3(BJ)": 3.01, "CCSD(T)": 2.8}, {"member": "e⁻ + WCp2H → WCp2 + H⁻", "ωB97M-V": 2.22, "PBE0-D3(BJ)": 2.37, "r²SCAN-D4": 2.35, "B2GP-PLYP-D3(BJ)": 2.54}], "agreement": {"margin": 0.05, "all methods": {"on_each_member's_sign": {"agree": 3, "disagree": 0}, "on_each_pair's_order": {"agree": 3, "disagree": 0}}, "PBE0-D3(BJ) against ωB97M-V": {"on_each_member's_sign": {"agree": 3, "disagree": 0}, "on_each_pair's_order": {"agree": 3, "disagree": 0}, "mean_difference": 0.0667, "mean_absolute_difference_as_percent_of_the_mean_size": 3.1, "mean_absolute_difference_in_changes_between_members_as_percent_of_their_mean_size": 21.3}, "r²SCAN-D4 against ωB97M-V": {"on_each_member's_sign": {"agree": 3, "disagree": 0}, "on_each_pair's_order": {"agree": 3, "disagree": 0}, "mean_difference": 0.03, "mean_absolute_difference_as_percent_of_the_mean_size": 2.6, "mean_absolute_difference_in_changes_between_members_as_percent_of_their_mean_size": 24.0}, "B2GP-PLYP-D3(BJ) against ωB97M-V": {"on_each_member's_sign": {"agree": 3, "disagree": 0}, "on_each_pair's_order": {"agree": 3, "disagree": 0}, "mean_difference": 0.233, "mean_absolute_difference_as_percent_of_the_mean_size": 9.7, "mean_absolute_difference_in_changes_between_members_as_percent_of_their_mean_size": 22.7}, "CCSD(T) against ωB97M-V": {"on_each_member's_sign": {"agree": 2, "disagree": 0}, "on_each_pair's_order": {"agree": 1, "disagree": 0}, "mean_difference": -0.045, "mean_absolute_difference_as_percent_of_the_mean_size": 1.8, "mean_absolute_difference_in_changes_between_members_as_percent_of_their_mean_size": 4.0}}}, {"quantity": "the threshold at 0 K of dissociative ionisation, in eV", "methods_and_checks": ["A threshold is the least energy that an electron has to bring for the parts at rest, with no barrier or resonance calculated, and a negative one means that the step gives out energy. Single points in PySCF, in a triple-zeta basis with diffuse functions (quadruple zeta for CCSD(T)), on ωB97X-D3(BJ) structures, with a shared spin–orbit shift and, unless the value is vertical, zero-point energy. A member may never have been made. Each ion has the lowest form that any start reached. Other isomers weren't searched for, and may lie lower. The check that follows covers only the members that are marked as within it. On 16 measured thresholds of dissociative ionisation (of halomethanes, three hydrides and three carbonyls), ωB97M-V is off by a mean of 0.25 eV (2.1%), which passes the limit of 3% that was set beforehand, as do its trends."], "members": [{"member": "e⁻ + WH → W⁺ + H + 2 e⁻", "note": "The spin–orbit shift, which is only rough for a transition metal's ions, is 0.26 eV for this value.", "ωB97M-V": 10.45, "PBE0-D3(BJ)": 10.57, "r²SCAN-D4": 10.72, "B2GP-PLYP-D3(BJ)": 10.38, "CCSD(T)": 10.44}, {"member": "e⁻ + WCpH → WCp⁺ + H + 2 e⁻", "note": "The methods disagree on the spin of WCp⁺: the triplet is lower in B2GP-PLYP-D3(BJ), by up to 0.04 eV. The relaxed WCp⁺ is taken as the quintet in every method.", "ωB97M-V": 9.83, "PBE0-D3(BJ)": 9.66, "r²SCAN-D4": 9.7, "B2GP-PLYP-D3(BJ)": 9.82, "CCSD(T)": 9.84}, {"member": "e⁻ + WCp2H → WCp2⁺ + H + 2 e⁻", "ωB97M-V": 8.72, "PBE0-D3(BJ)": 8.71, "r²SCAN-D4": 8.84, "B2GP-PLYP-D3(BJ)": 8.91}], "agreement": {"margin": 0.05, "all methods": {"on_each_member's_sign": {"agree": 3, "disagree": 0}, "on_each_pair's_order": {"agree": 3, "disagree": 0}}, "PBE0-D3(BJ) against ωB97M-V": {"on_each_member's_sign": {"agree": 3, "disagree": 0}, "on_each_pair's_order": {"agree": 3, "disagree": 0}, "mean_difference": -0.02, "mean_absolute_difference_as_percent_of_the_mean_size": 1.0, "mean_absolute_difference_in_changes_between_members_as_percent_of_their_mean_size": 16.8}, "r²SCAN-D4 against ωB97M-V": {"on_each_member's_sign": {"agree": 3, "disagree": 0}, "on_each_pair's_order": {"agree": 3, "disagree": 0}, "mean_difference": 0.0867, "mean_absolute_difference_as_percent_of_the_mean_size": 1.8, "mean_absolute_difference_in_changes_between_members_as_percent_of_their_mean_size": 23.1}, "B2GP-PLYP-D3(BJ) against ωB97M-V": {"on_each_member's_sign": {"agree": 3, "disagree": 0}, "on_each_pair's_order": {"agree": 3, "disagree": 0}, "mean_difference": 0.0367, "mean_absolute_difference_as_percent_of_the_mean_size": 0.9, "mean_absolute_difference_in_changes_between_members_as_percent_of_their_mean_size": 15.0}, "CCSD(T) against ωB97M-V": {"on_each_member's_sign": {"agree": 2, "disagree": 0}, "on_each_pair's_order": {"agree": 1, "disagree": 0}, "mean_difference": 0.0, "mean_absolute_difference_as_percent_of_the_mean_size": 0.1, "mean_absolute_difference_in_changes_between_members_as_percent_of_their_mean_size": 3.2}}}, {"quantity": "the threshold at 0 K of dissociative attachment, with the electron on what remains, in eV", "methods_and_checks": ["A threshold is the least energy that an electron has to bring for the parts at rest, with no barrier or resonance calculated, and a negative one means that the step gives out energy. Single points in PySCF, in a triple-zeta basis with diffuse functions (quadruple zeta for CCSD(T)), on ωB97X-D3(BJ) structures, with a shared spin–orbit shift and, unless the value is vertical, zero-point energy. A member may never have been made. Each ion has the lowest form that any start reached. Other isomers weren't searched for, and may lie lower. Thresholds of attachment aren't checked against measurements."], "members": [{"member": "e⁻ + WH → W⁻ + H", "ωB97M-V": 1.81, "PBE0-D3(BJ)": 1.99, "r²SCAN-D4": 2.11, "B2GP-PLYP-D3(BJ)": 1.84, "CCSD(T)": 1.71}, {"member": "e⁻ + WCpH → WCp⁻ + H", "note": "The methods disagree on the spin of WCp⁻: the singlet is lower in B2GP-PLYP-D3(BJ), by up to 0.04 eV. The relaxed WCp⁻ is taken as the triplet in every method. The quintet of WCp⁻ lies too close to its triplet to be sure of its spin. Its own record has more doubts.", "ωB97M-V": 2.83, "PBE0-D3(BJ)": 2.75, "r²SCAN-D4": 2.69, "B2GP-PLYP-D3(BJ)": 2.81, "CCSD(T)": 2.51}, {"member": "e⁻ + WCp2H → WCp2⁻ + H", "ωB97M-V": 2.64, "PBE0-D3(BJ)": 2.64, "r²SCAN-D4": 2.68, "B2GP-PLYP-D3(BJ)": 2.49}], "agreement": {"margin": 0.05, "all methods": {"on_each_member's_sign": {"agree": 3, "disagree": 0}, "on_each_pair's_order": {"agree": 2, "disagree": 0, "too_close_to_tell": 1}}, "PBE0-D3(BJ) against ωB97M-V": {"on_each_member's_sign": {"agree": 3, "disagree": 0}, "on_each_pair's_order": {"agree": 3, "disagree": 0}, "mean_difference": 0.0333, "mean_absolute_difference_as_percent_of_the_mean_size": 3.6, "mean_absolute_difference_in_changes_between_members_as_percent_of_their_mean_size": 25.5}, "r²SCAN-D4 against ωB97M-V": {"on_each_member's_sign": {"agree": 3, "disagree": 0}, "on_each_pair's_order": {"agree": 2, "disagree": 0, "too_close_to_tell": 1}, "mean_difference": 0.0667, "mean_absolute_difference_as_percent_of_the_mean_size": 6.6, "mean_absolute_difference_in_changes_between_members_as_percent_of_their_mean_size": 43.1}, "B2GP-PLYP-D3(BJ) against ωB97M-V": {"on_each_member's_sign": {"agree": 3, "disagree": 0}, "on_each_pair's_order": {"agree": 3, "disagree": 0}, "mean_difference": -0.0467, "mean_absolute_difference_as_percent_of_the_mean_size": 2.7, "mean_absolute_difference_in_changes_between_members_as_percent_of_their_mean_size": 17.6}, "CCSD(T) against ωB97M-V": {"on_each_member's_sign": {"agree": 2, "disagree": 0}, "on_each_pair's_order": {"agree": 1, "disagree": 0}, "mean_difference": -0.21, "mean_absolute_difference_as_percent_of_the_mean_size": 9.1, "mean_absolute_difference_in_changes_between_members_as_percent_of_their_mean_size": 21.6}}}]}